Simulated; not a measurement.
{"formula": "Ca2LaGaN", "space_group": "P4/mmm", "property": "orbital make-up of the electronic states", "method": {"name": "r²SCAN, with Löwdin's projections of the states", "program": "our DFT code", "known_error": "In our tests on 61 crystals, our DFT code and VASP agreed within 0.05 eV on a centre and 1 point on a share nine times in ten, but another choice of orbitals often changes a share by 10 to 60% of itself, and typically moves a centre by 0.1 eV, or by 0.3 for an early metal's d and 0.7 for a metal's p."}, "notes": ["Our DFT code projects the states on free atoms' orbitals, made orthogonal by Löwdin's method, and our own script averages over energy, so counts and shares are approximate.", "A shell's centre is the mean energy of the middle 80% of its filled states, over all its element's atoms, and its marks are the means around their 10% and 90% points. Its count includes its share of the bonds, so a formally empty shell has one too.", "What a shell has below the lowest energy that is counted, as in the 2s bands of N, O and F, is left out, so its count can be short.", "Energies are from the Fermi level, and states are counted down to −12 eV, or −17 for Ga 4s. A shell may have gaps between its marks, so its centre is a mean and needn't be a level. Weight in a distant band can pull a mark far out, and the centre too.", "Densities of states are of both spins, and are converged to about 5%, except beside narrow peaks and in dips. Those at the Fermi level are averaged over about 0.1 eV, so beside a steep edge they take in its tail.", "The rest of the states lies in shells that aren't named, such as most elements' outer s, or in no orbital, as between the atoms. Most metals' empty p shells aren't projected on, so their neighbours' counts and shares take in part of that weight.", "The empty d shell of Ca is projected on for the shares, and not for the counts.", "The d shells of Ca and La are wide enough to take in part of the neighbours' states, so their weight in the filled states and at the Fermi level can be too high.", "The f shell of La is empty in the free atom, so its count is mixed in from other states, and its weight in the filled states and at the Fermi level depends much on the projection."], "caution": "The crystal's structure or ground state is in some doubt; see the notes after the results.", "values": {"filled_shells": {"La 5d": {"electrons_per_atom": 2.0, "centre_eV": -1.56, "lower_mark_eV": -4.3, "upper_mark_eV": -0.2}, "La 4f": {"electrons_per_atom": 0.2, "centre_eV": -1.32, "lower_mark_eV": -2.8, "upper_mark_eV": -0.3}, "Ga 4s": {"electrons_per_atom": 1.5, "centre_eV": -5.34, "lower_mark_eV": -5.8, "upper_mark_eV": -4.4}, "Ga 4p": {"electrons_per_atom": 2.9, "centre_eV": -0.61, "lower_mark_eV": -1.7, "upper_mark_eV": -0.1}, "N 2p": {"electrons_per_atom": 4.5, "centre_eV": -2.17, "lower_mark_eV": -3.0, "upper_mark_eV": -1.0}}, "states_at_the_fermi_level_per_eV_per_atom": 0.72, "mean_states_per_eV_per_atom_in_ranges_from_the_fermi_level": {"−1.5 to 0 eV": 0.74, "−0.3 to 0 eV": 0.98, "0 to 0.3 eV": 0.49, "0 to 1.5 eV": 0.24}, "shares_at_the_fermi_level_percent": {"Ga 4p": 49, "La 5d": 25, "Ca 3d": 18, "La 4f": 2, "N 2p": 1, "Ga 4s": 1, "the rest": 5}, "states_at_the_fermi_level_per_eV_per_atom_of_its_element": {"Ca 3d": 0.32, "La 5d": 0.9, "La 4f": 0.059, "Ga 4s": 0.022, "Ga 4p": 1.76, "N 2p": 0.043}}, "structure": {"cell": {"a": 4.859, "c": 5.048}, "sites": [["Ca", "2e", 0, 0.5, 0.5], ["La", "1a", 0, 0, 0], ["Ga", "1c", 0.5, 0.5, 0], ["N", "1b", 0, 0, 0.5]], "relaxed_in": "r²SCAN", "starting_structure": "a calculated one from the Alexandria database"}, "ground_state": {"method": "r²SCAN", "program": "our DFT code", "energy_above_hull_meV_per_atom": 14, "magnetic_order": "antiferromagnetic"}, "notes_on_the_results": {"notes": ["Within 1.5 eV of the Fermi level the density of states, per eV and atom and averaged over about 0.1 eV, is highest (1.07) at −0.30 eV. It stays above half of that from −1.23 to +0.13 eV. Within 1.5 eV of the Fermi level it is lowest (0.044) at +0.80 eV.", "The remaining notes are on the crystal's structure and ground state.", "Only some starts reach its moments, and DFT often gives such a metal moments that the real one lacks, so this one's may not be real.", "In its magnetic order, a distortion strains the crystal by up to 0.2%, which is averaged out in the structure that is given."]}, "run_times": {"this_property": ["Our DFT code, r²SCAN single point with density of states, 4 runs (20 atoms, 112 k-points, 832-point k-mesh for the density of states, spin-polarised): 93 s to 3.1 min each on 16 vCPUs (AMD EPYC), summing to 9.4 min.", "Of these, the runs added for the analysis of the shells (methods run: r²SCAN) used 69 vCPU-minutes.", "Of these, the runs added for the analysis of the Fermi level (methods run: r²SCAN) used 81 vCPU-minutes.", "A calculation may also rest on runs that weren't added for it."]}}